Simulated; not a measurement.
{"material": "amorphous Zn₇₇Al₂₃ oxide", "family": "amorphous oxide semiconductors", "design": {"base": "Zn", "second": "Al", "second_percent": 23, "third": null, "third_percent": 0, "fourth": null, "fourth_percent": 0}, "nominal_atomic_percent": {"Al": 10.87, "O": 52.72, "Zn": 36.41}, "method": "One cell of this glass, which learned potentials quenched from the melt and DFT then relaxed. One cell's values scatter about the glass's. Springs kept the hot anions from pairing. So fast a quench leaves more disorder than a real glass has, and the composition may really crystallise or unmix. VASP then calculated the cells in r²SCAN+rVV10 at one k-point, without spin. A cell counts as relaxed if no force is over 0.15 eV/Å. A learned potential proposes how the ions follow a strain or a field, and directions in which it slides are pinned. That can leave one cell's modulus a fifth too high. The moduli are Voigt's averages, an upper bound. Neighbours are counted within 1.32 times the cation's usual distance to its three nearest anions, and their means are over the cations. The mean bond length averages each kind of bond's median. The formation energy is from the elements' crystals and molecules, whose runs had their own cutoff and k-meshes, with no correction. The electrons' responses are plain r²SCAN's. The spectrum is of independent electrons on a finer mesh, with the empty bands raised by HSE06's shift. Tauc's line is fitted where α is 30,000 to 200,000 per cm, and no gap is given where it ends well below the cells' lowest transitions. The index is at 633 nm, from ε∞ in a finite field, with that spectrum's dispersion.", "check_against_measurements": {"summary": "Against measurements on dense films and bulk glasses of oxides and oxynitrides, this method's mean error, and its root-mean-square error in a change, were: density 1% low and 5% (45 cases); Young's modulus 18% low and 21% (29 cases); index 1% high and 3% (34 cases); dielectric constant κ 3% low and 37% (76 cases); Tauc gap 13% low and 23% (31 cases, and 1 with no value). Over amorphous materials of all sorts, they were 1% high and 2% for 50 bond lengths, and 1% high and 13% for 53 coordination numbers. No formation energy or thermal conductivity was compared.", "properties": {"density": {"bar": "met", "least_change_taken_as_resolved": "12%"}, "Young's modulus": {"bar": "missed, with an error in a change of 21% (23% among films), against a bar of 11% and 64% for predicting no change", "least_change_taken_as_resolved": "26%"}, "refractive index": {"bar": "missed, with an error in a change of 4.1% among films, against a bar of 3.5% and 19% for predicting no change", "least_change_taken_as_resolved": "7%"}, "dielectric constant κ": {"bar": "missed, with an error in a change of 37% (45% among films), against a bar of 15% and 90% for predicting no change", "least_change_taken_as_resolved": "57%"}, "mean bond length": {"bar": "missed, with an error in a change of 2.7% among films, against a bar of 2% and 22% for predicting no change", "least_change_taken_as_resolved": "4%"}, "mean coordination number": {"bar": "missed, with an error in a change of 13% (15% among films), against a bar of 10% and 69% for predicting no change", "least_change_taken_as_resolved": "17%"}}}, "atoms_in_the_cell": {"Al": 10, "O": 50, "Zn": 35}, "density_g_per_cm3": 4.824, "youngs_modulus_gpa": 94.03, "mean_coordination": 4.067, "mean_bond_length_angstrom": 1.929, "formation_energy_ev_per_atom": -1.973, "bulk_modulus_gpa": 97.481, "shear_modulus_gpa": 35.106, "failures": [], "structure_from_the_learned_potential": {"cubic_cell_side_angstrom": 10.522, "positions_angstrom": {"Al": [[7.663, 10.362, 8.565], [1.775, 8.829, 4.556], [6.871, 2.871, 5.214], [1.358, 4.004, 5.669], [8.405, 5.291, 9.548], [9.668, 3.284, 3.609], [6.617, 2.757, 2.45], [2.604, 0.214, 6.941], [2.147, 9.932, 1.388], [2.621, 6.417, 10.122]], "O": [[10.367, 4.503, 4.709], [8.514, 6.294, 6.098], [7.238, 6.448, 8.913], [6.282, 1.315, 5.747], [10.067, 3.603, 1.913], [10.476, 1.803, 4.1], [5.248, 6.674, 6.617], [9.773, 5.115, 8.459], [9.045, 0.883, 8.078], [8.761, 5.931, 0.609], [7.758, 3.61, 9.666], [3.592, 4.971, 2.586], [2.232, 10.438, 5.237], [7.253, 1.616, 1.263], [5.167, 8.173, 9.59], [9.261, 10.453, 5.467], [2.551, 3.135, 4.771], [2.913, 10.381, 10.28], [1.353, 2.458, 9.733], [3.926, 9.795, 2.127], [2.813, 7.483, 1.029], [9.863, 1.25, 0.415], [6.338, 7.631, 1.618], [8.207, 3.091, 6.36], [2.243, 7.527, 8.753], [3.332, 1.677, 7.596], [1.173, 9.444, 3.033], [4.056, 9.703, 7.192], [7.242, 9.212, 7.284], [5.795, 4.244, 5.108], [0.628, 9.305, 0.568], [0.557, 7.956, 5.47], [7.882, 6.456, 3.639], [1.317, 5.294, 10.387], [3.175, 7.734, 4.351], [4.086, 5.472, 9.818], [6.165, 8.957, 4.649], [5.162, 2.202, 3.214], [6.338, 4.226, 1.556], [6.434, 1.155, 8.674], [4.36, 2.498, 0.303], [0.48, 3.124, 6.931], [7.98, 9.511, 10.024], [1.131, 10.31, 7.832], [1.982, 5.501, 6.391], [2.132, 1.201, 2.066], [10.044, 8.021, 8.053], [7.892, 2.952, 3.704], [0.445, 6.607, 2.778], [8.831, 9.378, 2.568]], "Zn": [[4.439, 4.46, 0.926], [0.764, 8.776, 9.333], [7.029, 7.909, 10.317], [10.275, 9.371, 6.67], [7.892, 2.499, 8.123], [3.128, 1.698, 9.538], [4.2, 3.797, 3.976], [3.597, 9.098, 9.033], [4.537, 9.065, 3.736], [2.454, 6.461, 2.686], [8.251, 7.48, 7.569], [0.18, 0.985, 9.162], [0.906, 2.304, 1.109], [7.361, 10.277, 5.506], [6.788, 5.892, 5.26], [5.097, 1.145, 7.211], [6.143, 2.256, 10.262], [8.767, 2.823, 0.617], [0.013, 5.452, 1.246], [9.847, 1.695, 6.227], [4.126, 1.291, 1.871], [8.535, 10.515, 1.017], [9.361, 4.626, 6.628], [5.257, 6.392, 8.63], [3.536, 6.424, 5.84], [9.992, 10.501, 3.639], [0.913, 6.847, 7.301], [7.342, 8.283, 3.182], [7.264, 5.83, 1.913], [4.6, 8.21, 0.994], [9.775, 6.517, 4.437], [0.808, 4.062, 8.899], [1.951, 1.491, 4.009], [10.399, 8.245, 1.951], [5.491, 8.586, 6.593]]}}, "structure_relaxed_by_dft": {"cubic_cell_side_angstrom": 10.495, "positions_angstrom": {"Al": [[7.636, 10.357, 8.545], [1.76, 8.795, 4.553], [6.849, 2.867, 5.195], [1.351, 3.974, 5.67], [8.421, 5.307, 9.503], [9.639, 3.286, 3.603], [6.595, 2.744, 2.435], [2.583, 0.232, 6.926], [2.138, 9.911, 1.396], [2.615, 6.389, 10.079]], "O": [[10.342, 4.491, 4.716], [8.479, 6.315, 6.081], [7.216, 6.418, 8.877], [6.26, 1.31, 5.711], [10.047, 3.606, 1.914], [10.446, 1.807, 4.093], [5.22, 6.647, 6.59], [9.784, 5.142, 8.401], [9.031, 0.883, 8.062], [8.762, 5.967, 0.589], [7.78, 3.629, 9.636], [3.589, 4.976, 2.599], [2.206, 10.402, 5.233], [7.233, 1.613, 1.246], [5.154, 8.142, 9.55], [9.244, 10.401, 5.444], [2.55, 3.128, 4.766], [2.916, 10.371, 10.269], [1.344, 2.455, 9.725], [3.917, 9.749, 2.12], [2.797, 7.448, 1.017], [9.85, 1.239, 0.439], [6.321, 7.597, 1.61], [8.193, 3.086, 6.326], [2.248, 7.495, 8.711], [3.307, 1.707, 7.554], [1.178, 9.413, 3.024], [4.036, 9.704, 7.179], [7.204, 9.214, 7.267], [5.772, 4.236, 5.114], [0.631, 9.286, 0.563], [0.544, 7.916, 5.462], [7.867, 6.403, 3.621], [1.319, 5.262, 10.342], [3.159, 7.7, 4.355], [4.07, 5.434, 9.777], [6.148, 8.906, 4.645], [5.142, 2.188, 3.198], [6.319, 4.204, 1.524], [6.42, 1.188, 8.642], [4.35, 2.5, 0.291], [0.483, 3.083, 6.926], [7.961, 9.488, 9.991], [1.128, 10.274, 7.828], [1.959, 5.458, 6.421], [2.141, 1.195, 2.073], [9.996, 7.998, 8.059], [7.865, 2.952, 3.686], [0.439, 6.591, 2.774], [8.802, 9.347, 2.571]], "Zn": [[4.399, 4.446, 0.931], [0.769, 8.733, 9.311], [7.017, 7.882, 10.285], [10.243, 9.329, 6.666], [7.901, 2.512, 8.099], [3.119, 1.712, 9.499], [4.194, 3.786, 3.977], [3.586, 9.086, 9.016], [4.524, 9.026, 3.731], [2.44, 6.458, 2.695], [8.2, 7.498, 7.549], [0.19, 0.964, 9.165], [0.917, 2.304, 1.129], [7.342, 10.243, 5.474], [6.751, 5.897, 5.25], [5.076, 1.164, 7.179], [6.141, 2.32, 10.218], [8.765, 2.812, 0.615], [0.032, 5.439, 1.241], [9.817, 1.667, 6.209], [4.136, 1.26, 1.83], [8.5, 10.487, 1.023], [9.32, 4.636, 6.585], [5.245, 6.349, 8.597], [3.495, 6.39, 5.847], [9.984, 10.473, 3.621], [0.857, 6.781, 7.324], [7.329, 8.236, 3.183], [7.261, 5.799, 1.887], [4.586, 8.174, 0.981], [9.75, 6.519, 4.438], [0.83, 4.031, 8.83], [1.963, 1.48, 4.006], [10.356, 8.218, 1.933], [5.454, 8.562, 6.591]]}}, "run_times": ["melt and quench on the learned potential PET-MAD-S 1.6 (with VASP's single points, to correct its pressure), 6 runs (95 to 104 atoms): 1,717 to 14,070 s each on 16 vCPUs (AMD EPYC, Intel Xeon).", "r²SCAN+rVV10 relaxation in VASP, 6 runs (95 to 104 atoms): 644 to 4,252 s each on 16 vCPUs (AMD EPYC, Intel Xeon).", "r²SCAN response to a field in VASP, 4 runs (95 to 104 atoms): 1,596 to 3,173 s each on 16 vCPUs (AMD EPYC).", "r²SCAN+rVV10 force constants in VASP, 4 runs (95 to 104 atoms): 983 to 1,732 s each on 16 vCPUs (AMD EPYC, Intel Xeon).", "r²SCAN+rVV10 elastic constants in VASP, 6 runs (95 to 104 atoms): 2,163 to 2,926 s each on 16 vCPUs (AMD EPYC).", "HSE06 levels in VASP, 4 runs (95 to 104 atoms): 198 to 348 s each on 16 vCPUs (AMD EPYC, Intel Xeon).", "r²SCAN optical spectrum in VASP, 4 runs (95 to 104 atoms): 833 to 2,209 s each on 16 vCPUs (AMD EPYC, Intel Xeon)."]}